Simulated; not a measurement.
{"formula": "CoAsO4", "space_group": "Imma", "property": "relaxed structure and formation energy", "method": {"name": "r²SCAN+U (U = 2.3 eV on Co)", "program": "dft", "known_error": "On oxides and halides with a U in our tests, it missed measured formation enthalpies by 0.03 eV per atom and volumes by 1% on average. Its competing phases and elements may have used any of our builds. Put on one zero, their energies agreed within 0.13 meV per atom in nine of ten, but about one magnetic run in fifty ended in another state."}, "notes": ["A learned potential took the relaxation's first steps, and DFT finished it. No distortion of lower symmetry was looked for, except any that an order of spins or orbitals brings, so the crystal may be unstable against one.", "The hull is built from a list of measured and predicted phases of these elements, in the same method. Most of those were relaxed by a learned potential and then loosely by DFT, which in a few left the potential's cell as it was.", "The energies of the metals with a U, and of O₂, F₂ and Cl₂, each have a shift that is fitted to measured formation enthalpies.", "A label such as O1 counts that element's sites, in the structure's order.", "The formation energy is relative to Co's fitted energy, black As (not its usual form) and O₂'s fitted energy.", "In a compound of low-spin Fe, Co or Ni without moments, the gap in r²SCAN+U can be too wide as well as too narrow."], "structure": {"cell": {"a": 5.643, "b": 5.616, "c": 7.886}, "sites": [["Co", "4c", 0.25, 0.25, 0.25], ["As", "4a", 0, 0, 0], ["O", "8h", 0, 0.0236, 0.2282], ["O", "8i", 0.2238, 0.25, 0.0076]], "relaxed_in": "r²SCAN+U (U = 2.3 eV on Co)", "before_relaxation": {"source": "a calculated one from the Alexandria database", "space_group": "Imma", "cell": {"a": 5.709, "b": 5.714, "c": 7.999}, "sites": [["Co", "4c", 0.25, 0.25, 0.25], ["As", "4a", 0, 0, 0], ["O", "8h", 0, 0.0254, 0.2297], ["O", "8i", 0.2258, 0.25, 0.0085]]}}, "values": {"formation_energy_eV_per_atom": -1.248, "energy_above_hull_meV_per_atom": 86, "band_gap_eV": 2.82, "gap_is_direct": false, "least_direct_gap_eV": 3.13, "density_g_per_cm3": 5.26, "volume_Å3_per_atom": 10.41, "magnetic_order": "none", "dimensions_of_bonding": 3, "is_polar": false, "nearest_neighbours_Å": {"As–O": 1.8, "Co–O": 1.91}, "neighbours": {"Co": "6 O (4 at 1.91 and 2 at 1.92 Å) [CoO₆ octahedron, angles 82 to 98°]", "As": "6 O (2 at 1.80 and 4 at 1.89 Å) [AsO₆ octahedron, angles 84 to 96°]", "O1": "1 As at 1.80 Å and 2 Co at 1.91 Å", "O2": "2 As at 1.89 Å and 1 Co at 1.92 Å"}, "shortest_distances_of_other_pairs_Å": {"Co–Co": 2.82}, "lowest_mixture_of_other_formulas": [{"formula": "CoAs2O6", "space_group": "P-31m", "share_of_atoms": 0.75, "formation_energy_eV_per_atom": -1.44, "structure_is_from": "the Materials Project"}, {"formula": "Co3O4", "space_group": "Fd-3m", "share_of_atoms": 0.194, "formation_energy_eV_per_atom": -1.309, "structure_is_from": "the Materials Project"}, {"formula": "O2", "share_of_atoms": 0.056}], "energy_above_that_mixture_meV_per_atom": 86}, "notes_on_the_results": {"notes": ["Through its 6 O, Co shares edges with 2 Co and 4 As. Through its 6 O, As shares edges with 4 Co and 2 As.", "Another structure of this formula, one built by analogy with a form of RhAsO₄, in space group I4_1md, lies 57 meV per atom below the crystal. That structure has a formation energy of −1.306 eV per atom and 8.9 Å³ per atom, and is listed with 12 atoms in its primitive cell. On its own mesh of k-points, that structure's gap is 2.0 eV in r²SCAN+U.", "This is the lowest state found from six collinear starts. With the two compared states relaxed and with the full k-points, this state lies 733 meV per Co below parallel spins. Of the final runs with clear moments, the lowest is antiferromagnetic, with moments of up to 3.0 μB, and lies 712 meV per Co above the ground state.", "Occupations of the d shells' natural orbitals, out of 1 for each spin, with U = 2.3 eV on Co: Co, 0.99 × 3, 0.34 × 2 in both spins.", "A run that starts from free atoms' orbitals, with high parallel spins, ends instead in a metal with moments of 3.0 μB. That lies 226 meV per atom above the lowest state that a search of the orbitals finds, with both on a starting guess that a learned potential had relaxed and DFT hadn't.", "The band gap is indirect, from a point near k = (0.47, 0.25, 0.5) to the zone-boundary point k = (0, 0, 1). The least direct gap lies at a point near k = (0.42, 0.53, 0.06). Here k is in the reciprocal axes of the conventional cell."]}, "run_times": {"relaxation_and_ground_state": ["The learned potential PET-OMat, first guess at the structure, which DFT may not use (12 atoms): 12 s on 4 vCPUs (AMD EPYC).", "r²SCAN+U single point, 18 runs: from 5 s (12 atoms, 48 k-points, light settings) to 47 s (24 atoms, 64 k-points, spin-polarised, light settings) on 4 vCPUs, summing to 6.4 min.", "r²SCAN+U single point, 2 runs (24 atoms, spin-polarised): 21 s (64 k-points, light settings) and 57 s (150 k-points) on 16 vCPUs (Intel Xeon).", "r²SCAN+U search for the lowest filling of the orbitals, 2 runs (12 atoms, spin-polarised, light settings): 49 s (3×3×3 k-mesh) and 6.1 min (16 k-points) on 4 vCPUs.", "r²SCAN+U relaxation (12 atoms, 4×4×4 k-mesh, 6 steps): 16 s on 4 vCPUs (Intel Xeon).", "r²SCAN+U relaxation, 4 runs (spin-polarised): from 19 s (12 atoms, 144 k-points, 3 steps) to 34 s (12 atoms, 300 k-points, 2 steps) on 16 vCPUs (Intel Xeon), summing to 1.8 min.", "r²SCAN+U single point with band energies (12 atoms, 300 k-points, bands at 96 k-points): 10 s on 16 vCPUs (Intel Xeon).", "r²SCAN+U single point with band energies, 3 runs (12 atoms, 300 k-points): from 12 s (bands at 9 k-points) to 15 s (bands at 53 k-points) on 4 vCPUs (Intel Xeon), summing to 41 s.", "Together these used 1.8 vCPU-hours."]}}